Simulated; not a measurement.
{"material": "amorphous Mg₀.₆Lu₀.₄O₁.₀₃N₀.₁₁ on Ge", "family": "amorphous insulators on silicon, germanium and other cubic channels", "design": {"channel": "Ge", "host": "Mg", "guest": "Lu", "share": 0.4, "nitrogen": 0.1}, "what": "one periodic stack of amorphous Mg₀.₆Lu₀.₄O₁.₀₃N₀.₁₁ and Ge(001), with two interfaces", "formula": "Lu27Mg40Ge88N9O83", "method": "A stack is periodic, with two abrupt interfaces on Ge(001), and has no native oxide, interlayer, hydrogen or fixed charge. The insulator has just enough extra anions to take the electrons of the faces' cut bonds. The insulator was melted and quenched between the faces by the learned potential PET-MAD, with every mass set to 25 u, under restraints that keep the channel whole, its back bonds free of anions, the anions apart and the film unpolarised. Then r²SCAN relaxed it for up to about eight steps at one k-point, with the channel's inner planes held, and lined up the two sides by the potentials at their atoms. The insulator's edges are medians over 6 cells of the glass alone, which PET-MAD quenched and r²SCAN relaxed. They are from PBE0 with 1/ε∞ of exact exchange, in one snapshot of PET-MAD's zero-point and 300 K vibrations. The channel's edges are HSE06's at r²SCAN's lattice, with the valence edge raised as spin–orbit coupling raises r²SCAN's. The code is our DFT code, but for the channel's lattice and spin–orbit shift and the glass's ε∞, which are VASP's.", "check_against_measurements": {"summary": "This method failed its check, against internal photoemission from one group on 12 channels and photoemission from seven groups on silicon. Between channels, a change in the insulator's conduction edge over the channel's valence edge was 0.68 eV off (root mean square), where 0.5 was allowed and predicting no change gives 0.70. A change of insulator was 0.69 eV off for electrons, against 0.64, and 0.87 for holes, against 0.92. Without silica, both were about twice as far off as predicting no change. Against internal photoemission, the conduction edges of insulators other than silica lay 0.5 eV too low on silicon, on average, and 0.5 eV too high on germanium. Barriers for holes were 0.7 eV too high on average, and Al₂O₃'s and HfO₂'s on silicon 0.9 to 2.3 eV too high. Nine of the alloy channels weren't compared, SiGe among them. The channel's gap, which the barrier for electrons subtracts, is unchecked, as are the density, the permittivity and the bonds.", "properties": {}}, "caveats": ["The potential feels no long-range field, and it sets where the ions near the interface end up, and so the interface's dipole. Melting eight pairs again in r²SCAN moved their mean barriers by up to 0.7 eV, and the standard errors leave that out.", "A stack has a gap if r²SCAN gives it over 0.3 eV at its one k-point. The others are averaged in, and the mean is unsound if they are the majority.", "By our own rule, a cell is partly crystallised if its cations' strongest Bragg peak is over half a perfect crystal's. Glassy ones have 0.15 to 0.4 of it, and some lie between.", "The hybrid's gaps of these glasses can miss those of real films by about 2 eV either way. Silica's is 9.9 eV against a measured 8.9 (Afanas'ev and Stesmans, 2000)."], "this_stack": {"electron_barrier_ev": 2.09, "hole_barrier_ev": 1.849, "r2scan_gap_at_one_k_point_ev": 0.99}, "mean_of_all_stacks": {"electron_barrier_ev": 2.326, "hole_barrier_ev": 1.612, "percent_with_a_gap": 50.0}, "partly_crystallised": false, "strongest_bragg_peak_of_the_cations": 0.23, "mean_atom_of_the_channel_faces": {"bonds_to_insulator_anions": 2.0, "bonds_to_insulator_cations": 0.062, "bonds_along_the_face": 0.0, "share_with_under_four_bonds": 0.0}, "largest_force_left_ev_angstrom": 0.036, "quench_ps": 14.4, "structure_from_learned_potential": {"lattice_angstrom": [[11.361, 0.0, 0.0], [0.0, 11.361, 0.0], [0.0, 0.0, 32.67]], "sites_fractional": [["Ge", 0.0183, 0.0284, 0.4317], ["Ge", 0.2405, 0.2417, 0.428], ["Ge", 0.9873, 0.4926, 0.4339], ["Ge", 0.2817, 0.7828, 0.4438], ["Ge", 0.4942, 0.9986, 0.4347], ["Ge", 0.7804, 0.274, 0.4294], ["Ge", 0.5246, 0.5354, 0.4314], ["Ge", 0.7429, 0.7381, 0.4305], ["Ge", 0.1277, 0.3871, 0.3902], ["Ge", 0.3802, 0.1257, 0.3889], ["Ge", 0.1326, 0.8763, 0.3958], ["Ge", 0.376, 0.6436, 0.3927], ["Ge", 0.6288, 0.3825, 0.3914], ["Ge", 0.8839, 0.1342, 0.3863], ["Ge", 0.6299, 0.8827, 0.3915], ["Ge", 0.8789, 0.6248, 0.389], ["Ge", 0.0088, 0.2592, 0.3457], ["Ge", 0.2513, 0.9991, 0.3482], ["Ge", 0.0062, 0.7542, 0.3495], ["Ge", 0.257, 0.5087, 0.3489], ["Ge", 0.5047, 0.2546, 0.3483], ["Ge", 0.7543, 0.0039, 0.3478], ["Ge", 0.5048, 0.7584, 0.3478], ["Ge", 0.752, 0.5028, 0.3466], ["Ge", 0.125, 0.125, 0.3043], ["Ge", 0.375, 0.375, 0.3043], ["Ge", 0.125, 0.625, 0.3043], ["Ge", 0.375, 0.875, 0.3043], ["Ge", 0.625, 0.125, 0.3043], ["Ge", 0.875, 0.375, 0.3043], ["Ge", 0.625, 0.625, 0.3043], ["Ge", 0.875, 0.875, 0.3043], ["Ge", 0.0, 0.0, 0.2608], ["Ge", 0.25, 0.25, 0.2608], ["Ge", 0.0, 0.5, 0.2608], ["Ge", 0.25, 0.75, 0.2608], ["Ge", 0.5, 0.0, 0.2608], ["Ge", 0.75, 0.25, 0.2608], ["Ge", 0.5, 0.5, 0.2608], ["Ge", 0.75, 0.75, 0.2608], ["Ge", 0.125, 0.375, 0.2173], ["Ge", 0.375, 0.125, 0.2173], ["Ge", 0.125, 0.875, 0.2173], ["Ge", 0.375, 0.625, 0.2173], ["Ge", 0.625, 0.375, 0.2173], ["Ge", 0.875, 0.125, 0.2173], ["Ge", 0.625, 0.875, 0.2173], ["Ge", 0.875, 0.625, 0.2173], ["Ge", 0.0, 0.25, 0.1739], ["Ge", 0.25, 0.0, 0.1739], ["Ge", 0.0, 0.75, 0.1739], ["Ge", 0.25, 0.5, 0.1739], ["Ge", 0.5, 0.25, 0.1739], ["Ge", 0.75, 0.0, 0.1739], ["Ge", 0.5, 0.75, 0.1739], ["Ge", 0.75, 0.5, 0.1739], ["Ge", 0.125, 0.125, 0.1304], ["Ge", 0.375, 0.375, 0.1304], ["Ge", 0.125, 0.625, 0.1304], ["Ge", 0.375, 0.875, 0.1304], ["Ge", 0.625, 0.125, 0.1304], ["Ge", 0.875, 0.375, 0.1304], ["Ge", 0.625, 0.625, 0.1304], ["Ge", 0.875, 0.875, 0.1304], ["Ge", 0.0056, 0.9943, 0.0862], ["Ge", 0.2476, 0.2579, 0.0844], ["Ge", 0.9952, 0.5068, 0.0829], ["Ge", 0.2503, 0.7428, 0.0819], ["Ge", 0.4945, 0.0029, 0.0855], ["Ge", 0.7514, 0.2524, 0.0879], ["Ge", 0.4994, 0.499, 0.0848], ["Ge", 0.7463, 0.7538, 0.0878], ["Ge", 0.1234, 0.384, 0.037], ["Ge", 0.3808, 0.1366, 0.0402], ["Ge", 0.1176, 0.8666, 0.0366], ["Ge", 0.3807, 0.6161, 0.0353], ["Ge", 0.6286, 0.3707, 0.0424], ["Ge", 0.8762, 0.125, 0.0479], ["Ge", 0.6232, 0.8759, 0.0442], ["Ge", 0.8702, 0.6478, 0.0394], ["Ge", 0.0101, 0.225, 0.0004], ["Ge", 0.2343, 0.0225, 0.9995], ["Ge", 0.9447, 0.8022, 0.9862], ["Ge", 0.2813, 0.4565, 0.9869], ["Ge", 0.5531, 0.2155, 0.995], ["Ge", 0.7472, 0.0107, 0.004], ["Ge", 0.5212, 0.7469, 0.9933], ["Ge", 0.7214, 0.5297, 0.0017], ["O", 0.3924, 0.134, 0.6357], ["Lu", 0.7567, 0.4122, 0.6798], ["O", 0.9205, 0.5347, 0.6763], ["Mg", 0.2419, 0.4252, 0.6874], ["Lu", 0.0237, 0.1653, 0.8464], ["O", 0.695, 0.1174, 0.6542], ["O", 0.8774, 0.9908, 0.6096], ["Mg", 0.8433, 0.6259, 0.921], ["Lu", 0.2835, 0.2173, 0.8244], ["N", 0.9834, 0.1028, 0.7035], ["Lu", 0.2734, 0.5814, 0.6143], ["O", 0.2634, 0.3196, 0.9581], ["Mg", 0.7714, 0.5931, 0.5805], ["Lu", 0.6885, 0.0301, 0.5961], ["Lu", 0.7703, 0.0322, 0.823], ["O", 0.2844, 0.5478, 0.942], ["Mg", 0.619, 0.186, 0.5185], ["O", 0.7672, 0.8751, 0.708], ["O", 0.6574, 0.4021, 0.7969], ["O", 0.0299, 0.5598, 0.4784], ["Mg", 0.9578, 0.0592, 0.9397], ["Lu", 0.2396, 0.4874, 0.7822], ["O", 0.502, 0.052, 0.7118], ["Mg", 0.73, 0.5382, 0.7625], ["O", 0.3742, 0.0177, 0.8035], ["O", 0.8862, 0.3027, 0.6418], ["O", 0.1551, 0.8388, 0.8268], ["Mg", 0.7145, 0.7482, 0.5247], ["Lu", 0.549, 0.2781, 0.8401], ["N", 0.9641, 0.2396, 0.9478], ["Mg", 0.0041, 0.4361, 0.6384], ["Lu", 0.5646, 0.7585, 0.6058], ["O", 0.3993, 0.7886, 0.5652], ["O", 0.7992, 0.7972, 0.4757], ["N", 0.5084, 0.8159, 0.9437], ["O", 0.4009, 0.8849, 0.4585], ["O", 0.7249, 0.4651, 0.6146], ["Mg", 0.5127, 0.6081, 0.8214], ["Mg", 0.7821, 0.3846, 0.8385], ["Mg", 0.6347, 0.1403, 0.9107], ["Mg", 0.1361, 0.3015, 0.5885], ["O", 0.5309, 0.062, 0.4817], ["O", 0.0308, 0.1795, 0.5364], ["Mg", 0.5511, 0.6883, 0.9024], ["O", 0.6416, 0.1569, 0.7995], ["Mg", 0.1193, 0.3141, 0.924], ["O", 0.1405, 0.1252, 0.4485], ["O", 0.6326, 0.8736, 0.5537], ["Mg", 0.881, 0.1439, 0.5076], ["O", 0.6378, 0.6334, 0.4533], ["Mg", 0.6028, 0.42, 0.9191], ["Mg", 0.4129, 0.9865, 0.6657], ["Lu", 0.2065, 0.957, 0.7822], ["O", 0.8641, 0.3817, 0.7441], ["Mg", 0.0083, 0.0556, 0.5783], ["O", 0.0583, 0.4742, 0.9118], ["Lu", 0.2012, 0.1461, 0.5158], ["O", 0.4266, 0.2611, 0.7846], ["Mg", 0.9833, 0.5077, 0.7341], ["Lu", 0.012, 0.7516, 0.7848], ["O", 0.3782, 0.3259, 0.8691], ["O", 0.2779, 0.9979, 0.548], ["O", 0.7589, 0.7281, 0.619], ["O", 0.6036, 0.6216, 0.5499], ["O", 0.9664, 0.0135, 0.8805], ["Lu", 0.0414, 0.8368, 0.8833], ["O", 0.2117, 0.7749, 0.9065], ["O", 0.4724, 0.4994, 0.4811], ["O", 0.1832, 0.1904, 0.8836], ["O", 0.5114, 0.2856, 0.9475], ["O", 0.5415, 0.3363, 0.5373], ["O", 0.1785, 0.4226, 0.6321], ["O", 0.2687, 0.6148, 0.6825], ["Mg", 0.6468, 0.9823, 0.6875], ["Lu", 0.8119, 0.6911, 0.6834], ["O", 0.7211, 0.7285, 0.8973], ["Mg", 0.5044, 0.0884, 0.7701], ["Mg", 0.3752, 0.3733, 0.5205], ["O", 0.4085, 0.3951, 0.7018], ["O", 0.1315, 0.1229, 0.793], ["Lu", 0.0381, 0.4999, 0.8474], ["O", 0.2446, 0.9453, 0.655], ["Lu", 0.4645, 0.5749, 0.6991], ["N", 0.8431, 0.9267, 0.9666], ["O", 0.8664, 0.6622, 0.7501], ["N", 0.1103, 0.8555, 0.7369], ["O", 0.9661, 0.7009, 0.848], ["Mg", 0.4506, 0.2321, 0.5874], ["O", 0.0974, 0.0907, 0.9835], ["Mg", 0.9538, 0.5306, 0.5299], ["O", 0.8629, 0.8838, 0.7946], ["Mg", 0.9442, 0.8386, 0.5078], ["O", 0.6151, 0.9333, 0.7948], ["O", 0.5169, 0.5308, 0.8808], ["O", 0.303, 0.0163, 0.9495], ["O", 0.2916, 0.2804, 0.4768], ["O", 0.0759, 0.5742, 0.7812], ["Lu", 0.5057, 0.944, 0.8469], ["O", 0.9957, 0.4225, 0.5766], ["N", 0.6531, 0.1057, 0.9723], ["O", 0.792, 0.469, 0.5334], ["O", 0.6057, 0.6154, 0.9772], ["Lu", 0.161, 0.7815, 0.6776], ["N", 0.6594, 0.5765, 0.7043], ["O", 0.4304, 0.5433, 0.7699], ["O", 0.5314, 0.3291, 0.6259], ["O", 0.1253, 0.3906, 0.7278], ["O", 0.0433, 0.8956, 0.5536], ["Mg", 0.7904, 0.6735, 0.8467], ["O", 0.6393, 0.3037, 0.7183], ["Mg", 0.2107, 0.8308, 0.5589], ["O", 0.7707, 0.1627, 0.5547], ["O", 0.6726, 0.6562, 0.804], ["O", 0.288, 0.256, 0.5592], ["Lu", 0.7198, 0.8039, 0.7666], ["Mg", 0.698, 0.8783, 0.9255], ["O", 0.156, 0.7257, 0.6057], ["Lu", 0.5101, 0.232, 0.6776], ["Lu", 0.3528, 0.1914, 0.9193], ["Lu", 0.823, 0.3349, 0.5803], ["Lu", 0.9408, 0.8087, 0.6027], ["Mg", 0.7414, 0.2641, 0.7655], ["Lu", 0.8637, 0.3622, 0.9143], ["Mg", 0.8687, 0.1372, 0.658], ["Mg", 0.2687, 0.065, 0.6049], ["Mg", 0.3387, 0.8558, 0.9345], ["Mg", 0.6299, 0.4716, 0.5154], ["N", 0.697, 0.2966, 0.8849], ["O", 0.7659, 0.4857, 0.9506], ["Mg", 0.3464, 0.4866, 0.8872], ["O", 0.2597, 0.7342, 0.4946], ["O", 0.9446, 0.3298, 0.855], ["O", 0.1173, 0.1375, 0.6148], ["O", 0.9766, 0.8007, 0.6662], ["O", 0.4492, 0.7605, 0.8519], ["O", 0.8834, 0.1708, 0.7957], ["Mg", 0.1226, 0.0678, 0.6697], ["O", 0.8933, 0.3713, 0.4472], ["O", 0.1568, 0.3527, 0.8146], ["Mg", 0.1335, 0.6258, 0.9319], ["O", 0.7449, 0.2063, 0.4754], ["Mg", 0.2766, 0.7342, 0.8525], ["Mg", 0.554, 0.4756, 0.6022], ["O", 0.5548, 0.91, 0.6413], ["O", 0.3407, 0.5153, 0.5561], ["O", 0.2464, 0.5665, 0.8446], ["O", 0.4671, 0.6054, 0.6306], ["Mg", 0.9454, 0.9276, 0.7147], ["Lu", 0.4633, 0.9529, 0.5334], ["Mg", 0.513, 0.3842, 0.7554], ["N", 0.984, 0.727, 0.9398], ["Lu", 0.4135, 0.6465, 0.5235], ["O", 0.8402, 0.5217, 0.8688], ["O", 0.6785, 0.9898, 0.8795], ["O", 0.5333, 0.0967, 0.5633], ["Lu", 0.0137, 0.2352, 0.7501], ["O", 0.8807, 0.7009, 0.5472], ["O", 0.95, 0.9983, 0.4787], ["O", 0.4792, 0.1171, 0.8769]]}, "structure_after_r2scan": {"lattice_angstrom": [[11.361, 0.0, 0.0], [0.0, 11.361, 0.0], [0.0, 0.0, 32.67]], "sites_fractional": [["Ge", 0.0126, 0.0189, 0.4323], ["Ge", 0.2335, 0.2359, 0.4293], ["Ge", 0.9804, 0.4901, 0.436], ["Ge", 0.2814, 0.7729, 0.4412], ["Ge", 0.4862, 0.993, 0.435], ["Ge", 0.778, 0.2712, 0.4322], ["Ge", 0.5236, 0.5329, 0.4336], ["Ge", 0.7374, 0.7368, 0.4317], ["Ge", 0.1236, 0.3854, 0.3924], ["Ge", 0.3753, 0.1244, 0.3897], ["Ge", 0.1287, 0.8706, 0.3959], ["Ge", 0.3785, 0.6374, 0.3921], ["Ge", 0.6277, 0.3802, 0.3936], ["Ge", 0.8797, 0.1318, 0.3883], ["Ge", 0.6263, 0.8813, 0.3923], ["Ge", 0.8733, 0.6218, 0.3902], ["Ge", 0.006, 0.2563, 0.3467], ["Ge", 0.2481, 0.9965, 0.3482], ["Ge", 0.0022, 0.7497, 0.3491], ["Ge", 0.2541, 0.5045, 0.3489], ["Ge", 0.5028, 0.2528, 0.3486], ["Ge", 0.7522, 0.0024, 0.3477], ["Ge", 0.5042, 0.7559, 0.3473], ["Ge", 0.749, 0.4994, 0.3468], ["Ge", 0.125, 0.125, 0.3043], ["Ge", 0.375, 0.375, 0.3043], ["Ge", 0.125, 0.625, 0.3043], ["Ge", 0.375, 0.875, 0.3043], ["Ge", 0.625, 0.125, 0.3043], ["Ge", 0.875, 0.375, 0.3043], ["Ge", 0.625, 0.625, 0.3043], ["Ge", 0.875, 0.875, 0.3043], ["Ge", 0.0, 0.0, 0.2608], ["Ge", 0.25, 0.25, 0.2608], ["Ge", 0.0, 0.5, 0.2608], ["Ge", 0.25, 0.75, 0.2608], ["Ge", 0.5, 0.0, 0.2608], ["Ge", 0.75, 0.25, 0.2608], ["Ge", 0.5, 0.5, 0.2608], ["Ge", 0.75, 0.75, 0.2608], ["Ge", 0.125, 0.375, 0.2173], ["Ge", 0.375, 0.125, 0.2173], ["Ge", 0.125, 0.875, 0.2173], ["Ge", 0.375, 0.625, 0.2173], ["Ge", 0.625, 0.375, 0.2173], ["Ge", 0.875, 0.125, 0.2173], ["Ge", 0.625, 0.875, 0.2173], ["Ge", 0.875, 0.625, 0.2173], ["Ge", 0.0, 0.25, 0.1739], ["Ge", 0.25, 0.0, 0.1739], ["Ge", 0.0, 0.75, 0.1739], ["Ge", 0.25, 0.5, 0.1739], ["Ge", 0.5, 0.25, 0.1739], ["Ge", 0.75, 0.0, 0.1739], ["Ge", 0.5, 0.75, 0.1739], ["Ge", 0.75, 0.5, 0.1739], ["Ge", 0.125, 0.125, 0.1304], ["Ge", 0.375, 0.375, 0.1304], ["Ge", 0.125, 0.625, 0.1304], ["Ge", 0.375, 0.875, 0.1304], ["Ge", 0.625, 0.125, 0.1304], ["Ge", 0.875, 0.375, 0.1304], ["Ge", 0.625, 0.625, 0.1304], ["Ge", 0.875, 0.875, 0.1304], ["Ge", 0.0067, 0.992, 0.0875], ["Ge", 0.2484, 0.2561, 0.0855], ["Ge", 0.9959, 0.5062, 0.0841], ["Ge", 0.2483, 0.7393, 0.0828], ["Ge", 0.4941, 0.0013, 0.0868], ["Ge", 0.7521, 0.2506, 0.0894], ["Ge", 0.4996, 0.498, 0.0858], ["Ge", 0.7462, 0.7522, 0.0887], ["Ge", 0.1163, 0.3749, 0.0395], ["Ge", 0.3774, 0.1319, 0.0418], ["Ge", 0.1133, 0.8604, 0.0382], ["Ge", 0.3756, 0.6099, 0.0368], ["Ge", 0.6272, 0.3659, 0.0445], ["Ge", 0.8719, 0.1177, 0.0505], ["Ge", 0.6177, 0.8705, 0.0461], ["Ge", 0.8697, 0.6432, 0.041], ["Ge", 0.0043, 0.216, 0.0038], ["Ge", 0.2302, 0.015, 0.0036], ["Ge", 0.94, 0.7949, 0.9885], ["Ge", 0.2666, 0.4498, 0.9889], ["Ge", 0.5468, 0.2112, 0.9988], ["Ge", 0.7417, 0.0048, 0.0072], ["Ge", 0.5163, 0.7377, 0.9964], ["Ge", 0.7227, 0.5224, 0.0051], ["O", 0.3845, 0.1189, 0.6375], ["Lu", 0.7473, 0.3864, 0.6833], ["O", 0.9103, 0.5105, 0.6804], ["Mg", 0.2318, 0.3989, 0.689], ["Lu", 0.016, 0.154, 0.8473], ["O", 0.6842, 0.0917, 0.6562], ["O", 0.8676, 0.9719, 0.6115], ["Mg", 0.843, 0.6149, 0.9213], ["Lu", 0.2776, 0.1927, 0.8277], ["N", 0.9774, 0.0769, 0.7042], ["Lu", 0.2615, 0.5593, 0.6164], ["O", 0.2525, 0.3113, 0.962], ["Mg", 0.7583, 0.5779, 0.5819], ["Lu", 0.6778, 0.0071, 0.597], ["Lu", 0.7644, 0.0065, 0.8275], ["O", 0.276, 0.5405, 0.9449], ["Mg", 0.6118, 0.1675, 0.5192], ["O", 0.7589, 0.8522, 0.7121], ["O", 0.6484, 0.3805, 0.8001], ["O", 0.0156, 0.5592, 0.4812], ["Mg", 0.9501, 0.0498, 0.9416], ["Lu", 0.2286, 0.4599, 0.7842], ["O", 0.4906, 0.0296, 0.7137], ["Mg", 0.7175, 0.5175, 0.7661], ["O", 0.3638, 0.0021, 0.8064], ["O", 0.8746, 0.2796, 0.6439], ["O", 0.1472, 0.8271, 0.8282], ["Mg", 0.7019, 0.7286, 0.5232], ["Lu", 0.5406, 0.2609, 0.8431], ["N", 0.9561, 0.2288, 0.9516], ["Mg", 0.9907, 0.4162, 0.6401], ["Lu", 0.5496, 0.7391, 0.6062], ["O", 0.3852, 0.7704, 0.5661], ["O", 0.7959, 0.79, 0.4776], ["N", 0.5043, 0.8032, 0.9465], ["O", 0.3901, 0.8823, 0.459], ["O", 0.7224, 0.4534, 0.6189], ["Mg", 0.4992, 0.5894, 0.8238], ["Mg", 0.7695, 0.3744, 0.8424], ["Mg", 0.6267, 0.1256, 0.9138], ["Mg", 0.1182, 0.2842, 0.5877], ["O", 0.5261, 0.0498, 0.4828], ["O", 0.0229, 0.1653, 0.5388], ["Mg", 0.546, 0.6792, 0.9026], ["O", 0.6324, 0.1343, 0.8054], ["Mg", 0.1099, 0.301, 0.9261], ["O", 0.1337, 0.1174, 0.4483], ["O", 0.6197, 0.8528, 0.5544], ["Mg", 0.8741, 0.1287, 0.5088], ["O", 0.6288, 0.6385, 0.4564], ["Mg", 0.5892, 0.4076, 0.9218], ["Mg", 0.3996, 0.9672, 0.6657], ["Lu", 0.1961, 0.9379, 0.781], ["O", 0.8574, 0.3521, 0.7465], ["Mg", 0.9992, 0.0364, 0.5796], ["O", 0.0502, 0.4624, 0.9153], ["Lu", 0.1882, 0.1264, 0.5148], ["O", 0.4174, 0.2438, 0.7882], ["Mg", 0.9733, 0.4823, 0.737], ["Lu", 0.0008, 0.7255, 0.7878], ["O", 0.3706, 0.3098, 0.8731], ["O", 0.2688, 0.9827, 0.5487], ["O", 0.7447, 0.7113, 0.6218], ["O", 0.5906, 0.6015, 0.5531], ["O", 0.9542, 0.0039, 0.8826], ["Lu", 0.0353, 0.8271, 0.8838], ["O", 0.2054, 0.7659, 0.9082], ["O", 0.4717, 0.4862, 0.4825], ["O", 0.1748, 0.173, 0.8885], ["O", 0.4971, 0.2812, 0.9528], ["O", 0.5278, 0.3146, 0.5398], ["O", 0.1656, 0.4004, 0.6338], ["O", 0.2572, 0.5878, 0.6856], ["Mg", 0.6358, 0.9561, 0.6892], ["Lu", 0.7989, 0.6658, 0.6855], ["O", 0.7175, 0.7173, 0.8998], ["Mg", 0.4975, 0.0698, 0.7719], ["Mg", 0.3618, 0.3526, 0.5237], ["O", 0.4022, 0.3706, 0.7031], ["O", 0.1244, 0.1038, 0.7946], ["Lu", 0.0297, 0.4825, 0.8502], ["O", 0.2342, 0.9186, 0.6621], ["Lu", 0.4523, 0.5516, 0.7019], ["N", 0.8372, 0.9189, 0.9706], ["O", 0.8536, 0.638, 0.7539], ["N", 0.0918, 0.8272, 0.7403], ["O", 0.973, 0.6763, 0.8541], ["Mg", 0.4555, 0.2175, 0.5884], ["O", 0.0941, 0.0854, 0.9886], ["Mg", 0.9372, 0.5123, 0.531], ["O", 0.8402, 0.8344, 0.8099], ["Mg", 0.9433, 0.8169, 0.509], ["O", 0.6063, 0.9134, 0.7973], ["O", 0.5058, 0.5195, 0.8846], ["O", 0.2969, 0.0022, 0.9542], ["O", 0.2794, 0.2674, 0.4796], ["O", 0.0643, 0.5484, 0.7847], ["Lu", 0.4962, 0.9311, 0.8487], ["O", 0.9809, 0.4043, 0.5784], ["N", 0.6468, 0.102, 0.9767], ["O", 0.7763, 0.4497, 0.5361], ["O", 0.6048, 0.6079, 0.9844], ["Lu", 0.1495, 0.7557, 0.6806], ["N", 0.647, 0.5492, 0.7083], ["O", 0.4186, 0.5215, 0.7727], ["O", 0.5428, 0.306, 0.6282], ["O", 0.12, 0.3651, 0.7318], ["O", 0.0355, 0.8755, 0.5566], ["Mg", 0.7885, 0.6707, 0.8472], ["O", 0.6313, 0.275, 0.7227], ["Mg", 0.204, 0.8218, 0.5677], ["O", 0.7614, 0.1422, 0.5564], ["O", 0.659, 0.634, 0.808], ["O", 0.278, 0.2304, 0.5621], ["Lu", 0.7061, 0.7793, 0.77], ["Mg", 0.6946, 0.8645, 0.9283], ["O", 0.1478, 0.7054, 0.6101], ["Lu", 0.5076, 0.2067, 0.6793], ["Lu", 0.3436, 0.1797, 0.9233], ["Lu", 0.8084, 0.3162, 0.583], ["Lu", 0.926, 0.7898, 0.6045], ["Mg", 0.7343, 0.2393, 0.7699], ["Lu", 0.8526, 0.3497, 0.9177], ["Mg", 0.8594, 0.1126, 0.6588], ["Mg", 0.2657, 0.0811, 0.5995], ["Mg", 0.3338, 0.8436, 0.9363], ["Mg", 0.6151, 0.4507, 0.5187], ["N", 0.6846, 0.2849, 0.8895], ["O", 0.7646, 0.4797, 0.9542], ["Mg", 0.3367, 0.4722, 0.8893], ["O", 0.2601, 0.7101, 0.4893], ["O", 0.9319, 0.3139, 0.8586], ["O", 0.1079, 0.1191, 0.6159], ["O", 0.9639, 0.7755, 0.6675], ["O", 0.4398, 0.7487, 0.8553], ["O", 0.8762, 0.1426, 0.7982], ["Mg", 0.1176, 0.0465, 0.6693], ["O", 0.89, 0.3675, 0.4513], ["O", 0.1486, 0.3297, 0.8202], ["Mg", 0.1251, 0.6166, 0.9316], ["O", 0.7409, 0.1991, 0.4776], ["Mg", 0.2669, 0.7194, 0.8539], ["Mg", 0.5522, 0.4601, 0.6084], ["O", 0.5422, 0.8884, 0.6429], ["O", 0.3221, 0.4957, 0.5568], ["O", 0.2379, 0.5505, 0.8471], ["O", 0.4551, 0.585, 0.6334], ["Mg", 0.9383, 0.9016, 0.7124], ["Lu", 0.4528, 0.9344, 0.5324], ["Mg", 0.5054, 0.3621, 0.7571], ["N", 0.979, 0.7206, 0.9425], ["Lu", 0.3979, 0.6265, 0.5242], ["O", 0.8304, 0.5106, 0.8708], ["O", 0.6698, 0.9768, 0.8836], ["O", 0.5236, 0.0756, 0.5645], ["Lu", 0.0035, 0.2088, 0.7503], ["O", 0.8672, 0.6828, 0.5488], ["O", 0.954, 0.9851, 0.481], ["O", 0.4676, 0.0999, 0.8818]]}, "definitions": "The barrier for holes is the channel's valence edge less the insulator's, and that for electrons is the insulator's conduction edge less the channel's. By our own rule, the glass's valence edge passes over one filled level for every 20 anions, which in oxides usually puts it 0.2 to 0.7 eV under the highest, and with nitrogen can put it further. Its conduction edge passes over up to as many empty levels that are spread over fewer than ten atoms.", "run_times": ["r²SCAN and HSE06 on the channel's crystal in our DFT code (8 atoms): 44 s on 16 vCPUs (Intel Xeon).", "melt, quench and vibrations of the glass with PET-MAD, 6 runs (118 atoms): 1,874 to 3,359 s each on 4 vCPUs (AMD EPYC, Intel Xeon).", "r²SCAN relaxation of the glass in our DFT code, 6 runs (118 atoms): 185 to 870 s each on 16 vCPUs (AMD EPYC, Intel Xeon).", "levels of the glass in our DFT code, once with HSE06 and twice with dielectric-dependent PBE0, 6 runs (118 atoms): 615 to 1,138 s each on 16 vCPUs (AMD EPYC, Intel Xeon).", "melt and quench of the insulator on the channel with PET-MAD, 10 runs (247 atoms): 731 to 3,007 s each on 16 vCPUs (AMD EPYC, Intel Xeon).", "r²SCAN relaxation of the stack in our DFT code, 10 runs (247 atoms): 397 to 1,429 s each on 16 vCPUs (AMD EPYC, Intel Xeon)."]}